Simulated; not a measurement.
{"formula": "Sr3Pd2Ag2Ge4", "space_group": "Immm", "property": "Bader charges", "method": {"name": "r²SCAN, with Bader's analysis of the density", "program": "our DFT code", "known_error": "In our tests on over 100 crystals, our DFT code's and VASP's mean charges of an element differed by 0.01 e in the median, and by about 0.3 e at most, in perchlorates, where our DFT code's match a calculation with all the electrons."}, "notes": ["Sites are numbered by element in the order of the structure's list, and are given only where an element's atoms differ by 0.05 e or more.", "A Bader charge is not an oxidation state: in a salt it's usually smaller, and in an alloy it also counts how the atoms share the space.", "Our own script averages the atoms' charges, and gives any maximum of the density on a bond between two like atoms of a non-metal or metalloid to those atoms.", "Electrons between the atoms, as in an electride, count as an atom's unless the density has a maximum there."], "structure": {"cell": {"a": 4.467, "b": 4.508, "c": 25.143}, "sites": [["Sr", "2a", 0, 0, 0], ["Sr", "4j", 0.5, 0, 0.35], ["Pd", "4i", 0, 0, 0.2494], ["Ag", "4j", 0.5, 0, 0.0997], ["Ge", "4i", 0, 0, 0.4513], ["Ge", "4j", 0.5, 0, 0.2039]], "relaxed_in": "r²SCAN", "starting_structure": "a calculated one from the Open Quantum Materials Database"}, "values": {"mean_charges_e": {"Sr": 1.42, "Pd": -0.62, "Ag": -0.61, "Ge": -0.45}, "charges_of_unlike_sites_e": {"Ge1": -0.77, "Ge2": -0.13}, "mean_basin_volumes_Å3": {"Sr": 19.5, "Pd": 21.2, "Ag": 27.4, "Ge": 24.3}}, "ground_state": {"method": "r²SCAN", "program": "our DFT code", "energy_above_hull_meV_per_atom": 28, "magnetic_order": "none"}, "run_times": {"this_property": ["Our DFT code, r²SCAN single point with Bader charges (11 atoms, 432 k-points): 21 s on 16 vCPUs (AMD EPYC)."]}}